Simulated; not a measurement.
{"formula": "Bi2FeIrO8", "space_group": "Cmmm", "property": "magnetic moments under pressure", "method": {"name": "r²SCAN+U (U = 2.5 eV on Fe), from cells of slightly less and more volume with the shape and atoms relaxed, at 0 K", "program": "dft", "known_error": "In our tests of r²SCAN on three strongly magnetic metals, the net moment's fall with pressure was within 12% of the measured one in two of them, but three times too small in YFe₂, and in 29 crystals whose d ln m/d ln V was 1 or more, another meta-GGA found no magnetic order in half, and typically differed by a factor of two in the rest."}, "notes": ["The values leave out spin–orbit coupling.", "The remaining notes are on the crystal's structure and ground state.", "r²SCAN+U can choose the wrong magnetic order, or give one to a crystal that really has none."], "caution": "The crystal's structure or ground state is in some doubt; see the notes after the results.", "structure": {"cell": {"a": 6.749, "b": 6.798, "c": 6.649}, "sites": [["Bi", "4k", 0, 0, 0.2471], ["Fe", "2b", 0.5, 0, 0], ["Ir", "2c", 0.5, 0, 0.5], ["O", "4g", 0.2073, 0, 0], ["O", "4h", 0.217, 0, 0.5], ["O", "8n", 0, 0.3224, 0.2558]], "relaxed_in": "r²SCAN+U (U = 2.5 eV on Fe)", "starting_structure": "a calculated one from the Alexandria database"}, "values": {"log_moment_slope_with_log_volume": 0.67, "hydrostatic_bulk_modulus_GPa": 142}, "ground_state": {"method": "r²SCAN+U", "program": "dft", "energy_above_hull_meV_per_atom": 99, "magnetic_order": "ferrimagnetic", "kind_of_order_is_decided_in_this_method": false}, "notes_on_the_results": {"notes": ["With 2% less and more volume (steps of 0.02 in ln V), and the shape and atoms relaxed, in the same magnetic order, the pressure changes by +2.97 and −2.72 GPa, which is a bulk modulus of 142 GPa. Each 1% of volume changes a by 0.39%, b by 0.49% and c by 0.13%.", "The integral of the spin density's size, which is 0.48 μB per atom, changes by −1.54% when squeezed and by +1.13% when stretched, so d ln m/d ln V is 0.67. The net moment changes by +0.118 and −0.063 μB per formula unit.", "The remaining notes are on the crystal's structure and ground state.", "The crystal's relaxation began in space group P2/m with 12 atoms in the primitive cell, and ended within 0.03 Å of the higher symmetry of space group Cmmm.", "The magnetic order is undecided, since the lowest states are too close to rank with confidence.", "The crystal comes out as a metal with its U, which suits insulators: a U favours moments, and an order of charges or orbitals that would open a gap can be missed.", "The ground state leaves out spin–orbit coupling, which is strong on Ir, and can change or remove the moments, and with them the order and any gap.", "A further run with spin–orbit coupling ended with markedly other moments than the ground state's, which may or may not be the coupling's doing."]}, "run_times": {"this_property": ["r²SCAN+U relaxation in a fixed cell, 7 runs (12 atoms, 576 k-points, spin-polarised): from 40 s (3 steps) to 78 s (5 steps) on 16 vCPUs (AMD EPYC), summing to 7.0 min."]}}